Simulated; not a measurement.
{"formula": "Rb3Cu3P2", "space_group": "R-3m", "property": "Bader charges", "method": {"name": "r²SCAN+rVV10, with Bader's analysis of the density", "program": "our DFT code", "known_error": "In our tests on over 100 crystals, our DFT code's and VASP's mean charges of an element differed by 0.01 e in the median, and by about 0.3 e at most, in perchlorates, where our DFT code's match a calculation with all the electrons."}, "notes": ["A Bader charge is not an oxidation state: in a salt it's usually smaller, and in an alloy it also counts how the atoms share the space.", "Our own script averages the atoms' charges, and gives any maximum of the density on a bond between two like atoms of a non-metal or metalloid to those atoms.", "The remaining notes are on the crystal's structure and ground state.", "The gap in r²SCAN+rVV10 is typically 20 to 30% too narrow, by our tests."], "structure": {"cell": {"a": 5.862, "c": 20.127}, "sites": [["Rb", "3a", 0, 0, 0], ["Rb", "6c", 0, 0, 0.4087], ["Cu", "9d", 0.5, 0, 0.5], ["P", "6c", 0, 0, 0.2388]], "relaxed_in": "r²SCAN+rVV10", "starting_structure": "a calculated one, made by putting other elements into a structure from the Materials Project or the Crystallography Open Database and relaxing it with the learned potential PET-OMat"}, "values": {"mean_charges_e": {"Rb": 0.74, "Cu": 0.0, "P": -1.11}, "mean_basin_volumes_Å3": {"Rb": 26.8, "Cu": 19.3, "P": 30.6}}, "ground_state": {"method": "r²SCAN+rVV10", "program": "our DFT code", "energy_above_hull_meV_per_atom": 0, "magnetic_order": "none"}, "run_times": {"this_property": ["Our DFT code, r²SCAN+rVV10 single point with Bader charges (8 atoms, 200 k-points): 30 s on 4 vCPUs (Intel Xeon)."]}}